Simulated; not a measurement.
{"formula": "C14H28CuN2O12S2", "space_group": "P-1", "property": "magnetic ground state among collinear orders", "method": {"name": "r²SCAN+rVV10", "program": "dft", "known_error": "On insulators without a U in our tests, it told rightly whether a magnet has a net moment or is an antiferromagnet in 124 of 135, missed measured ordered moments by 0.4 μB on average, and gave an order to 9 of 22 that really have none. Its competing phases and elements may have used any of our builds. Put on one zero, their energies agreed within 0.13 meV per atom in nine of ten, but about one magnetic run in fifty ended in another state."}, "notes": ["The moments are spins alone, and a site's is that within a sphere whose radius is about 0.4 of its atom's shortest bond.", "A label such as O4 counts that element's sites, in the structure's order.", "r²SCAN binds monovalent Cu in oxides too weakly against divalent Cu and the metal, by about 0.1 eV for each Cu atom in our test against measurement. So it makes Cu₂O unstable against CuO and Cu, though the real one is stable.", "Without a U, the gap in r²SCAN+rVV10 of a compound with moments on an open d shell can be several times too narrow."], "caution": "Some of these results are doubtful; see the notes after them.", "values": {"magnetic_order": "ferromagnetic", "kind_of_order_is_decided_in_this_method": false, "net_moment_μB_per_formula_unit": 1.0, "magnetisation_T": 0.022, "site_moments_μB": {"Cu": 0.75, "O4": 0.03}}, "structure": {"cell": {"a": 6.485, "b": 8.125, "c": 11.021, "alpha": 79.02, "beta": 76.04, "gamma": 72.86}, "sites": [["N", "2i", 0.3257, 0.5855, 0.81], ["H", "2i", 0.002, 0.5728, 0.5827], ["H", "2i", 0.0828, 0.2134, 0.6048], ["H", "2i", 0.1707, 0.6701, 0.8314], ["H", "2i", 0.1564, 0.9826, 0.2974], ["H", "2i", 0.1586, 0.6801, 0.0918], ["H", "2i", 0.2445, 0.4203, 0.7161], ["H", "2i", 0.3014, 0.1387, 0.9021], ["H", "2i", 0.3511, 0.7747, 0.054], ["H", "2i", 0.3425, 0.4859, 0.8837], ["H", "2i", 0.3792, 0.9584, 0.8492], ["H", "2i", 0.4412, 0.6543, 0.8012], ["H", "2i", 0.4282, 0.2536, 0.4329], ["H", "2i", 0.4804, 0.9652, 0.385], ["H", "2i", 0.5219, 0.4314, 0.6716], ["Cu", "1a", 0, 0, 0], ["C", "2i", 0.0599, 0.778, 0.4335], ["C", "2i", 0.1078, 0.6578, 0.5378], ["C", "2i", 0.194, 0.8887, 0.3782], ["C", "2i", 0.2931, 0.6444, 0.5857], ["C", "2i", 0.3513, 0.5079, 0.6932], ["C", "2i", 0.3761, 0.8787, 0.4279], ["C", "2i", 0.4266, 0.7565, 0.5304], ["O", "2i", 0.0801, 0.1867, 0.1246], ["O", "2i", 0.14, 0.468, 0.122], ["O", "2i", 0.1897, 0.7941, 0.0773], ["O", "2i", 0.2481, 0.0554, 0.8711], ["O", "2i", 0.3768, 0.2742, 0.9718], ["O", "2i", 0.4013, 0.2062, 0.1922], ["S", "2i", 0.2459, 0.2854, 0.105]], "relaxed_in": "r²SCAN+rVV10", "starting_structure": "a measured one from the Crystallography Open Database"}, "ground_state": {"method": "r²SCAN+rVV10", "program": "dft", "energy_above_hull_meV_per_atom": 133}, "notes_on_the_results": {"notes": ["The lowest orders that were compared lie within 1 meV per magnetic atom of each other, so in this method the crystal would order only below about 10 K, if at all, unless other pairs of spins couple more strongly.", "The magnetic order is undecided, since the lowest states are too close to rank with confidence. One of them has opposed spins and no net moment, and the values are for another.", "This is the lowest state found from nine collinear starts. With the full k-points, and relaxed only where that promised a gain, the best other state, in which the share of Cu–Cu pairs that are opposed is all at 6.48 Å, none at 8.13 Å and none at 11.02 Å, lies within 0.1 meV per Cu of it."]}}